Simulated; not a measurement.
{"formula": "ScZrAg", "space_group": "C2/m", "property": "orbital make-up of the electronic states", "method": {"name": "r²SCAN, with Löwdin's projections of the states", "program": "our DFT code", "known_error": "In our tests on 61 crystals, our DFT code and VASP agreed within 0.05 eV on a centre and 1 point on a share nine times in ten, but another choice of orbitals often changes a share by 10 to 60% of itself, and typically moves a centre by 0.1 eV, or by 0.3 for an early metal's d and 0.7 for a metal's p."}, "notes": ["Our DFT code projects the states on free atoms' orbitals, made orthogonal by Löwdin's method, and our own script averages over energy, so counts and shares are approximate.", "A shell's centre is the mean energy of the middle 80% of its filled states, over all its element's atoms, and its marks are the means around their 10% and 90% points. Its count includes its share of the bonds, so a formally empty shell has one too.", "Energies are from the Fermi level, and states are counted down to −12 eV, or −17 for Sc 3d and Zr 4d. A shell may have gaps between its marks, so its centre is a mean and needn't be a level. Weight in a distant band can pull a mark far out, and the centre too.", "Densities of states are of both spins, and are converged to about 5%, except beside narrow peaks and in dips. Those at the Fermi level are averaged over about 0.1 eV, so beside a steep edge they take in its tail.", "The rest of the states lies in shells that aren't named, such as most elements' outer s, or in no orbital, as between the atoms. Most metals' empty p shells aren't projected on, so their neighbours' counts and shares take in part of that weight.", "The d shell of Sc is wide enough to take in part of the neighbours' states, so its weight in the filled states and at the Fermi level can be too high."], "values": {"filled_shells": {"Sc 3d": {"electrons_per_atom": 1.8, "centre_eV": -1.31, "lower_mark_eV": -4.4, "upper_mark_eV": -0.2}, "Zr 4d": {"electrons_per_atom": 3.2, "centre_eV": -1.25, "lower_mark_eV": -2.7, "upper_mark_eV": -0.3}, "Ag 4d": {"electrons_per_atom": 9.8, "centre_eV": -5.17, "lower_mark_eV": -5.8, "upper_mark_eV": -4.4}}, "states_at_the_fermi_level_per_eV_per_atom": 0.62, "mean_states_per_eV_per_atom_in_ranges_from_the_fermi_level": {"−1.5 to 0 eV": 0.91, "−0.3 to 0 eV": 0.73, "0 to 0.3 eV": 0.51, "0 to 1.5 eV": 0.98}, "shares_at_the_fermi_level_percent": {"Sc 3d": 36, "Zr 4d": 33, "Ag 4d": 2, "the rest": 29}, "states_at_the_fermi_level_per_eV_per_atom_of_its_element": {"Sc 3d": 0.67, "Zr 4d": 0.62, "Ag 4d": 0.029}}, "structure": {"cell": {"a": 10.179, "b": 3.217, "c": 8.506, "beta": 114.2}, "sites": [["Sc", "4i", 0.0019, 0, 0.2111], ["Zr", "4i", 0.347, 0, 0.438], ["Ag", "4i", 0.3149, 0, 0.9041]], "relaxed_in": "r²SCAN", "starting_structure": "a calculated one from the Alexandria database"}, "ground_state": {"method": "r²SCAN", "program": "our DFT code", "energy_above_hull_meV_per_atom": 52, "magnetic_order": "none"}, "notes_on_the_results": {"notes": ["Within 1.5 eV of the Fermi level the density of states, per eV and atom and averaged over about 0.1 eV, is highest (1.36) at the upper end of that range. Within 1.5 eV of the Fermi level it is lowest (0.49) at +0.20 eV."]}, "run_times": {"this_property": ["Our DFT code, r²SCAN single point with density of states (6 atoms, 12×12×12 k-mesh, 22×22×22 k-mesh for the density of states): 81 s on 16 vCPUs (AMD EPYC)."]}}